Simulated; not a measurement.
{"formula": "Na2Tb2ZrSe6", "space_group": "C2/m", "property": "band gap", "method": {"name": "HSE06, without phonons or spin–orbit coupling", "program": "our DFT code", "known_error": "In our tests on six semiconductors with 4f electrons in the core, HSE06's gap was narrower than the measured one, mostly an edge of absorption, by 0.35 eV on average and by up to 0.6."}, "notes": ["Real 4f levels can lie within the gap, and absorb light below it.", "Coordinates of k are in the reciprocal axes of the conventional cell.", "The remaining notes are on the crystal's structure and ground state.", "Tb is calculated as trivalent, with its 4f electrons held in the core, so their moment and levels are left out. Its PAW file is pslibrary's, regenerated with an added f projector that was set by agreement with VASP."], "structure": {"cell": {"a": 7.007, "b": 12.033, "c": 7.264, "beta": 108.96}, "sites": [["Na", "4g", 0, 0.1706, 0], ["Tb", "4h", 0, 0.3336, 0.5], ["Zr", "2c", 0, 0, 0.5], ["Se", "4i", 0.2393, 0, 0.2722], ["Se", "8j", 0.2371, 0.1588, 0.7294]], "relaxed_in": "r²SCAN+rVV10", "starting_structure": "a calculated one from the Alexandria database"}, "values": {"band_gap_eV": 2.05, "gap_type": "indirect", "valence_top_at": "Γ", "conduction_bottom_at": "zone-boundary point k = (0, 1, 0)", "least_direct_gap_eV": 2.55, "least_direct_gap_at": "zone-boundary point k = (0.5, 0.5, −0.5)"}, "ground_state": {"method": "r²SCAN+rVV10", "program": "our DFT code", "energy_above_hull_meV_per_atom": 25, "band_gap_eV": 1.61, "magnetic_order_without_4f_moments": "none"}, "run_times": {"this_property": ["Our DFT code, HSE06 single point with band energies (11 atoms, 36 k-points, bands at 5 k-points): 93 s on 16 vCPUs (AMD EPYC)."]}}